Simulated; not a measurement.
{"formula": "CsInTe2", "space_group": "C2/c", "property": "the band gap in LAK, TASK, mTASK or HLE17, semilocal stand-ins for a hybrid", "method": {"name": "a meta-GGA made for gaps, starting from the crystal as relaxed in r²SCAN+rVV10", "program": "VASP 6.6.1", "settings": {"functional": "HLE17"}, "run_in": "HLE17", "in_general": "Each meta-GGA is self-consistent on the ground state's structure and magnetic order, without spin–orbit coupling. Against measured gaps, our mean signed errors for s–p semiconductors and for insulators over 4.5 eV were: TASK +0.1 and −0.5 eV, mTASK +0.4 and +0.5, LAK −0.2 and −2.4, HLE17 −0.3 and −1.7, and r²SCAN −0.6 and −2.5. All were low for oxides with empty d shells, and TASK averaged −0.7 in oxides and fluorides. VASP gives the levels, and our own scripts find the band edges. Any check in GPAW calls Libxc through a wrapper of our own for LAK and HLE17, and makes some of its PAW files afresh.", "caveats": ["HLE17's authors scaled its exchange and correlation empirically, partly to match semiconductors' measured band gaps, and this crystal may have been among those used."]}, "values": {"band_gap_in_HLE17_in_eV": 1.87, "excess_of_the_least_direct_gap_over_the_band_gap_in_HLE17_in_eV": 0}, "structure": {"cell": {"a": 12.387, "b": 12.387, "c": 18.161, "beta": 99.83}, "sites": [["Cs", "8f", 0.0354, 0.1874, 0.3966], ["Cs", "8f", 0.2158, 0.4368, 0.1125], ["In", "8f", 0.1028, 0.1871, 0.6647], ["In", "8f", 0.1463, 0.4368, 0.8334], ["Te", "4e", 0, 0.4209, 0.25], ["Te", "4e", 0, 0.9542, 0.25], ["Te", "8f", 0.0471, 0.3127, 0.9314], ["Te", "8f", 0.2042, 0.0606, 0.5679], ["Te", "8f", 0.2337, 0.188, 0.2513]], "relaxed_in": "r²SCAN+rVV10", "starting_structure": "a measured one from the Crystallography Open Database"}, "notes_on_the_results": {"notes": ["Band gap in HLE17, by VASP, on the structure that r²SCAN+rVV10 gave: 1.87 eV, direct, at Γ.", "Band gap in r²SCAN+rVV10 itself, by our DFT code in the ground state: 1.91 eV, direct, at Γ."]}, "run_times": {"this_calculation": ["VASP, HLE17 ground state and band-edge search (32 atoms, 9 k-points): 80 min on 16 vCPUs (AMD EPYC)."]}}